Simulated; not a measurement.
{"formula": "CePt5Sb", "space_group": "P-1", "property": "plasma frequency and Fermi velocity", "method": {"name": "r²SCAN", "program": "The DFT code and BoltzTraP2 26.3.1", "known_error": "In our tests on 28 metals, its plasma frequencies missed the measured ones by 13% in the median and were mostly too high, most of all in the magnets Fe and FeSn, at 1.7 and 2.6 times the measured."}, "notes": ["BoltzTraP2 interpolated the bands from 4336 irreducible k-points. The sums over the Fermi surface are at 300 K, without spin–orbit coupling. The plasma frequency is Drude's, unscreened. All electrons are taken to have one mean free path λ, which isn't calculated. Correlations that make electrons heavier are left out.", "These are the figures of the magnetic order that is given, and can change much with that order.", "Where Ce's 4f states lie at the Fermi level, their correlation can make the real velocity and plasma frequency far lower.", "The remaining notes are on the crystal's structure and ground state.", "r²SCAN leaves the 4f electron of trivalent Ce at the Fermi level, which can make an insulator a metal. A partly filled 4f shell has several states in r²SCAN, and a calculation can end in one that is up to 0.1 eV per atom above the lowest.", "r²SCAN can give a metal moments that are too large, or that the real one lacks, and can choose the wrong order."], "caution": "The crystal's structure or ground state is in some doubt; see the notes after the results.", "structure": {"cell": {"a": 5.363, "b": 5.371, "c": 10.805, "alpha": 103.39, "beta": 90.86, "gamma": 119.68}, "sites": [["Ce", "1a", 0, 0, 0], ["Ce", "1f", 0.5, 0, 0.5], ["Pt", "2i", 0.0184, 0.1391, 0.721], ["Pt", "2i", 0.125, 0.6949, 0.7238], ["Pt", "2i", 0.1588, 0.3309, 0.498], ["Pt", "2i", 0.33, 0.6175, 0.9404], ["Pt", "2i", 0.4256, 0.4116, 0.2834], ["Sb", "2i", 0.3955, 0.7947, 0.1833]], "relaxed_in": "r²SCAN", "starting_structure": "a measured one from the Crystallography Open Database"}, "values": {"plasma_frequency_eV": 1.42, "rms_fermi_velocity_1e5_m_per_s": 1.63, "resistivity_times_mean_free_path_1e-16_ohm_m2": 44.8, "lowest_plasma_frequency_eV": 1.25, "highest_plasma_frequency_eV": 1.57, "resistivity_times_mean_free_path_along_best_axis_1e-16_ohm_m2": 37.5, "resistivity_times_mean_free_path_along_worst_axis_1e-16_ohm_m2": 55.3}, "ground_state": {"method": "r²SCAN", "program": "dft", "energy_above_hull_meV_per_atom": 0, "magnetic_order": "antiferromagnetic", "kind_of_order_is_decided_in_this_method": false}, "notes_on_the_results": {"notes": ["The plasma frequency is 1.57 eV at 13° from the normal to the ab plane, 1.43 at 15° from a and 1.25 at 20° from the normal to the ac plane, with a root mean square of 1.42. On their own k-mesh, these sums have 0.54 states per eV and atom at the Fermi level.", "The resistivity times λ is 37.5 × 10⁻¹⁶ Ω m² at 10° from the normal to the ab plane, 45.2 at 9° from a and 55.3 at 19° from the normal to the ac plane, with a harmonic mean of 44.8.", "The remaining notes are on the crystal's structure and ground state.", "The crystal's relaxation began in space group R-3 with 14 atoms in the primitive cell, and didn't keep that symmetry.", "The magnetic order is undecided, since the lowest states are too close to rank with confidence."]}, "run_times": {"this_property": ["r²SCAN single point with band energies, 39 runs (28 atoms, 192 k-points, spin-polarised): from 2.8 min (bands at 82 k-points) to 5.5 min (bands at 228 k-points) on 16 vCPUs (AMD EPYC), summing to 2.6 h.", "BoltzTraP2, band interpolation and Boltzmann transport, 4 runs (28 atoms): from 5 s (24 bands, 82 irreducible k-points) to 20 s (26 bands, 1,586 irreducible k-points) on 4 vCPUs (AMD EPYC), summing to 39 s.", "BoltzTraP2, band interpolation and Boltzmann transport (28 atoms, 26 bands, 4,336 irreducible k-points): 46 s on 32 vCPUs (Intel Xeon).", "Together these used 42 vCPU-hours."]}}